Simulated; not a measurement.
{"formula": "Sr6YSc(BO3)6", "space_group": "R-3", "property": "large polarons", "method": {"name": "r²SCAN, by Fröhlich's model and Feynman's solution of it, from the band masses, the Born charges and the vibrations at Γ", "program": "dft", "known_error": "In our tests on six simple semiconductors and halides, the electrons' coupling lay within 20% of the value that follows from measurements in five (listed by Devreese, arXiv:cond-mat/0004497) and was half of it in CuCl (whose measured phonon we took from memory), and holes, edges of d or f bands and compounds of Pb, Bi or Po weren't tested."}, "notes": ["Masses are in electron masses, at the polar phonons' energy from each band edge, and α is the Fröhlich coupling. The model leaves out short-range forces, which can trap a carrier whatever its α.", "Here k is in the reciprocal vectors of the cell that is given.", "The remaining notes are on the crystal's structure and ground state.", "The gap in r²SCAN is typically 20 to 30% too narrow, by our tests."], "values": {"electron_frohlich_coupling": 6.06, "electron_polaron_binding_meV": null, "electron_polaron_mass_m_e": null, "hole_frohlich_coupling": null, "hole_polaron_binding_meV": null, "hole_polaron_mass_m_e": null, "mean_longitudinal_polar_phonon_meV": 56}, "structure": {"cell": {"a": 12.253, "c": 9.268}, "sites": [["Sr", "18f", 0.0428, 0.4697, 0.3093], ["Y", "3a", 0, 0, 0], ["Sc", "3b", 0, 0, 0.5], ["B", "18f", 0.0574, 0.1968, 0.2385], ["O", "18f", 0.0022, 0.2626, 0.1901], ["O", "18f", 0.0381, 0.8739, 0.147], ["O", "18f", 0.0499, 0.1641, 0.3829]], "relaxed_in": "r²SCAN", "starting_structure": "a measured one from the Crystallography Open Database"}, "ground_state": {"method": "r²SCAN", "program": "dft", "energy_above_hull_meV_per_atom": 0, "magnetic_order": "none"}, "notes_on_the_results": {"notes": ["ε∞ is 3.08 and ε₀ is 11.1, and 1/ε∞ − 1/ε₀, as a mean over directions, is 0.234. The longitudinal polar modes that screen most lie between 28 and 167 meV. One mean stands for them only roughly.", "Electrons, at Γ: the conductivity mass is 4.0, and α uses ⟨√m⟩² = 2.5, over 3 bands. Summed over the polar modes, α is 6.06, and with a mean phonon of 56 meV the length √(ħ/2mω) is 5.2 Å. The polaron is bound by 381 meV, and its mass is 29. The bands' mixing, which is left out, would make the polaron heavier. The polaron's binding and mass count as no value, since so strongly coupled a carrier may well trap itself and hop, which a large polaron's model doesn't describe.", "Holes, at a point near k = (0.67, −0.56, 0.17): the conductivity mass is 9.2, and α uses ⟨√m⟩² = 9.9. Summed over the polar modes, α is 12.10, and with a mean phonon of 56 meV the length √(ħ/2mω) is 2.6 Å. The polaron is bound by 1030 meV, and its mass is 3400. With the band's anisotropy, the coupling adds to the polaron's mass, to first order, as α = 14.14 would in a round band. By direction and band, the masses run from about 3.2 to 40 or more, so one mass stands for them only roughly. The polaron's binding and mass are unsure, since so strongly coupled a carrier may well trap itself and hop, which a large polaron's model doesn't describe. None of these numbers for the holes counts as a value, since in some directions their band turns back short of the energy at which its mass is fitted, so that the fitted masses jump from one direction to the next.", "Each band within 0.12 eV of an edge is calculated out to 0.4 Å⁻¹ from it, and interpolated smoothly between the calculated directions. The conductivity mass is from the carriers' mean squared speed in those bands, by Boltzmann's weights. Their kT is set to two fifths of the phonons' energy, so that a parabolic band's current would be carried at that energy.", "For the coupling and the range of masses, a band is taken as a parabola in each direction, which understates α and the polaron's mass where it flattens further out. Where it doesn't reach the phonons' energy, the parabola is fitted where it comes nearest to that, and is rough. In the coupling, a split-off band counts by its Boltzmann factor at 300 K, or is left out if it's over 0.04 eV away and flat in some direction. A polaron's mass is the conductivity mass times the factor that Feynman's whole solution gives for the ellipsoid that best fits its band."]}, "run_times": {"this_property": ["r²SCAN DFPT Γ-point phonons, permittivity and Born charges with their ground state (32 atoms, 3×3×3 k-mesh, further k-points of its own for the field's response): 64 s on 16 vCPUs (AMD EPYC).", "r²SCAN single point with band energies, 2 runs (32 atoms, 3×3×3 k-mesh): 18 s (bands at 77 k-points) and 43 s (bands at 393 k-points) on 16 vCPUs (AMD EPYC).", "r²SCAN single point with band energies (32 atoms, 3×3×3 k-mesh, bands at 1 k-point): 13 s on 4 vCPUs (AMD EPYC).", "Together these used 34 vCPU-minutes."]}}